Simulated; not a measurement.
{"series": "A molecule breaks one of a surface atom's bonds (the proton's relay: none; the surface: 4H-SiC(000-1), with one H on each top C atom; the site: 1; the bond: to H; the atom's end groups: H; the atom's bonds to the solid: 3)", "what_changes": "the etchant", "about": "These values are gathered from the members' own records, and the series may have further members that aren't given here. A pair of members is compared in the methods that have both. The methods disagree on it if two put it in opposite orders, each by more than any stated margin, and it's otherwise too close to tell if one is within that margin. Signs are counted likewise. A percentage is null where the mean size is within the margin. Agreement between methods doesn't show that they're right.", "quantities": [{"quantity": "the barrier from the lowest earlier minimum on the surface to the saddle, in eV", "methods_and_checks": ["Plane-wave PAW DFT on slabs in VASP 6.6.1, with no zero-point terms. A learned potential proposed the structures, r²SCAN+rVV10 converged them, and any other method is a single point on those. Where 17 saddles from the same search were set against experiments, mostly for small molecules on silicon and metals, r²SCAN+rVV10's energy from the gas was off by 0.38 eV on average (70% of their mean size), and too low in 16. Against seven measured activation energies of eliminations from silanes, halodisilanes and germanes in the gas, r²SCAN+rVV10 with zero-point terms was off by 0.18 eV on average (8%), and missed our mark on the changes between like reactions (0.28 eV off, or about 100% of their mean size). On those molecules ωB97M-V (7%) and CCSD(T) (5%) met our marks. The highest step of one atom's removal didn't predict the measured activation energies of eight whole etches of Si and SiO₂, and missed our mark. Three of those, all by halogens or their atoms, had a stage for which no path to a stable product was found, and the other five were off by 0.8 eV on average (about 80%). These checks, and any counts of repeated searches, are from calculations in our DFT code, another code. The quickest 26 of 28 steps that were searched afresh in both codes had the same sort of outcome, though in one a search found only a part of the path. Their r²SCAN+rVV10 barriers and other energies differed by a mean 0.018 eV (under 2%), and by at most 0.05 eV but for two reaction energies (0.13 and 0.28 eV), whose searches probably found different products. The other 2 weren't compared. RPBE has no dispersion term, so can put a state that dispersion binds, as it does a large adsorbed molecule, far too high. The methods' agreement is therefore also counted without it. A value “on a cluster” is a hybrid's on the slab, corrected to the named method on a cluster that is cut from it, and so isn't independent of that hybrid's."], "members": [{"member": "HCl", "note": "Its own record lists a doubt.", "r²SCAN+rVV10": 3.48, "HSE06-D3(BJ)": 3.78, "rev-vdW-DF2": 3.21, "RPBE": 3.47, "ωB97M-V on a cluster": 4.02}, {"member": "HF", "note": "Its own record lists a doubt.", "r²SCAN+rVV10": 3.98, "HSE06-D3(BJ)": 4.29, "rev-vdW-DF2": 3.68, "RPBE": 3.94, "ωB97M-V on a cluster": 4.34}, {"member": "H₂O", "note": "Its own record lists a doubt.", "r²SCAN+rVV10": 4.44, "CCSD(T) on a cluster": 4.87, "HSE06-D3(BJ)": 4.67, "rev-vdW-DF2": 4.19, "RPBE": 4.51, "ωB97M-V on a cluster": 4.84}], "agreement": {"margin": 0.03, "all methods but RPBE and ωB97M-V on a cluster and CCSD(T) on a cluster": {"on_each_member's_sign": {"agree": 3, "disagree": 0}, "on_each_pair's_order": {"agree": 3, "disagree": 0}}, "all methods": {"on_each_member's_sign": {"agree": 3, "disagree": 0}, "on_each_pair's_order": {"agree": 3, "disagree": 0}}, "HSE06-D3(BJ) against r²SCAN+rVV10": {"on_each_member's_sign": {"agree": 3, "disagree": 0}, "on_each_pair's_order": {"agree": 3, "disagree": 0}, "mean_difference": 0.28, "mean_absolute_difference_as_percent_of_the_mean_size": 7.1, "mean_absolute_difference_in_changes_between_members_as_percent_of_their_mean_size": 8.3}, "rev-vdW-DF2 against r²SCAN+rVV10": {"on_each_member's_sign": {"agree": 3, "disagree": 0}, "on_each_pair's_order": {"agree": 3, "disagree": 0}, "mean_difference": -0.273, "mean_absolute_difference_as_percent_of_the_mean_size": 6.9, "mean_absolute_difference_in_changes_between_members_as_percent_of_their_mean_size": 5.2}, "RPBE against r²SCAN+rVV10": {"on_each_member's_sign": {"agree": 3, "disagree": 0}, "on_each_pair's_order": {"agree": 3, "disagree": 0}, "mean_difference": 0.00667, "mean_absolute_difference_as_percent_of_the_mean_size": 1.0, "mean_absolute_difference_in_changes_between_members_as_percent_of_their_mean_size": 11.5}, "ωB97M-V on a cluster against r²SCAN+rVV10": {"on_each_member's_sign": {"agree": 3, "disagree": 0}, "on_each_pair's_order": {"agree": 3, "disagree": 0}, "mean_difference": 0.433, "mean_absolute_difference_as_percent_of_the_mean_size": 10.9, "mean_absolute_difference_in_changes_between_members_as_percent_of_their_mean_size": 18.7}}}, {"quantity": "the largest rise on the whole way from the reactants to the products, any desorption included, in eV", "methods_and_checks": ["Plane-wave PAW DFT on slabs in VASP 6.6.1, with no zero-point terms. A learned potential proposed the structures, r²SCAN+rVV10 converged them, and any other method is a single point on those. Where 17 saddles from the same search were set against experiments, mostly for small molecules on silicon and metals, r²SCAN+rVV10's energy from the gas was off by 0.38 eV on average (70% of their mean size), and too low in 16. Against seven measured activation energies of eliminations from silanes, halodisilanes and germanes in the gas, r²SCAN+rVV10 with zero-point terms was off by 0.18 eV on average (8%), and missed our mark on the changes between like reactions (0.28 eV off, or about 100% of their mean size). On those molecules ωB97M-V (7%) and CCSD(T) (5%) met our marks. The highest step of one atom's removal didn't predict the measured activation energies of eight whole etches of Si and SiO₂, and missed our mark. Three of those, all by halogens or their atoms, had a stage for which no path to a stable product was found, and the other five were off by 0.8 eV on average (about 80%). These checks, and any counts of repeated searches, are from calculations in our DFT code, another code. The quickest 26 of 28 steps that were searched afresh in both codes had the same sort of outcome, though in one a search found only a part of the path. Their r²SCAN+rVV10 barriers and other energies differed by a mean 0.018 eV (under 2%), and by at most 0.05 eV but for two reaction energies (0.13 and 0.28 eV), whose searches probably found different products. The other 2 weren't compared. RPBE has no dispersion term, so can put a state that dispersion binds, as it does a large adsorbed molecule, far too high. The methods' agreement is therefore also counted without it. A value “on a cluster” is a hybrid's on the slab, corrected to the named method on a cluster that is cut from it, and so isn't independent of that hybrid's."], "members": [{"member": "HCl", "note": "Its own record lists a doubt.", "r²SCAN+rVV10": 3.48, "HSE06-D3(BJ)": 3.78, "rev-vdW-DF2": 3.21, "RPBE": 3.53, "ωB97M-V on a cluster": 4.02}, {"member": "HF", "note": "Its own record lists a doubt.", "r²SCAN+rVV10": 3.98, "HSE06-D3(BJ)": 4.29, "rev-vdW-DF2": 3.68, "RPBE": 3.94, "ωB97M-V on a cluster": 4.34}, {"member": "H₂O", "note": "Its own record lists a doubt.", "r²SCAN+rVV10": 4.44, "CCSD(T) on a cluster": 4.87, "HSE06-D3(BJ)": 4.67, "rev-vdW-DF2": 4.19, "RPBE": 4.57, "ωB97M-V on a cluster": 4.84}], "agreement": {"margin": 0.03, "all methods but RPBE and ωB97M-V on a cluster and CCSD(T) on a cluster": {"on_each_member's_sign": {"agree": 3, "disagree": 0}, "on_each_pair's_order": {"agree": 3, "disagree": 0}}, "all methods": {"on_each_member's_sign": {"agree": 3, "disagree": 0}, "on_each_pair's_order": {"agree": 3, "disagree": 0}}, "HSE06-D3(BJ) against r²SCAN+rVV10": {"on_each_member's_sign": {"agree": 3, "disagree": 0}, "on_each_pair's_order": {"agree": 3, "disagree": 0}, "mean_difference": 0.28, "mean_absolute_difference_as_percent_of_the_mean_size": 7.1, "mean_absolute_difference_in_changes_between_members_as_percent_of_their_mean_size": 8.3}, "rev-vdW-DF2 against r²SCAN+rVV10": {"on_each_member's_sign": {"agree": 3, "disagree": 0}, "on_each_pair's_order": {"agree": 3, "disagree": 0}, "mean_difference": -0.273, "mean_absolute_difference_as_percent_of_the_mean_size": 6.9, "mean_absolute_difference_in_changes_between_members_as_percent_of_their_mean_size": 5.2}, "RPBE against r²SCAN+rVV10": {"on_each_member's_sign": {"agree": 3, "disagree": 0}, "on_each_pair's_order": {"agree": 3, "disagree": 0}, "mean_difference": 0.0467, "mean_absolute_difference_as_percent_of_the_mean_size": 1.8, "mean_absolute_difference_in_changes_between_members_as_percent_of_their_mean_size": 17.7}, "ωB97M-V on a cluster against r²SCAN+rVV10": {"on_each_member's_sign": {"agree": 3, "disagree": 0}, "on_each_pair's_order": {"agree": 3, "disagree": 0}, "mean_difference": 0.433, "mean_absolute_difference_as_percent_of_the_mean_size": 10.9, "mean_absolute_difference_in_changes_between_members_as_percent_of_their_mean_size": 18.7}}}, {"quantity": "the saddle's energy from the gas, in eV", "methods_and_checks": ["Plane-wave PAW DFT on slabs in VASP 6.6.1, with no zero-point terms. A learned potential proposed the structures, r²SCAN+rVV10 converged them, and any other method is a single point on those. Where 17 saddles from the same search were set against experiments, mostly for small molecules on silicon and metals, r²SCAN+rVV10's energy from the gas was off by 0.38 eV on average (70% of their mean size), and too low in 16. Against seven measured activation energies of eliminations from silanes, halodisilanes and germanes in the gas, r²SCAN+rVV10 with zero-point terms was off by 0.18 eV on average (8%), and missed our mark on the changes between like reactions (0.28 eV off, or about 100% of their mean size). On those molecules ωB97M-V (7%) and CCSD(T) (5%) met our marks. The highest step of one atom's removal didn't predict the measured activation energies of eight whole etches of Si and SiO₂, and missed our mark. Three of those, all by halogens or their atoms, had a stage for which no path to a stable product was found, and the other five were off by 0.8 eV on average (about 80%). These checks, and any counts of repeated searches, are from calculations in our DFT code, another code. The quickest 26 of 28 steps that were searched afresh in both codes had the same sort of outcome, though in one a search found only a part of the path. Their r²SCAN+rVV10 barriers and other energies differed by a mean 0.018 eV (under 2%), and by at most 0.05 eV but for two reaction energies (0.13 and 0.28 eV), whose searches probably found different products. The other 2 weren't compared. RPBE has no dispersion term, so can put a state that dispersion binds, as it does a large adsorbed molecule, far too high. The methods' agreement is therefore also counted without it. A value “on a cluster” is a hybrid's on the slab, corrected to the named method on a cluster that is cut from it, and so isn't independent of that hybrid's."], "members": [{"member": "HCl", "note": "Its own record lists a doubt.", "r²SCAN+rVV10": 3.3, "HSE06-D3(BJ)": 3.55, "rev-vdW-DF2": 3.05, "RPBE": 3.53, "ωB97M-V on a cluster": 3.82}, {"member": "HF", "note": "Its own record lists a doubt.", "r²SCAN+rVV10": 3.77, "HSE06-D3(BJ)": 4.1, "rev-vdW-DF2": 3.52, "RPBE": 3.97, "ωB97M-V on a cluster": 4.16}, {"member": "H₂O", "note": "Its own record lists a doubt.", "r²SCAN+rVV10": 4.28, "CCSD(T) on a cluster": 4.73, "HSE06-D3(BJ)": 4.51, "rev-vdW-DF2": 4.05, "RPBE": 4.57, "ωB97M-V on a cluster": 4.69}], "agreement": {"margin": 0.03, "all methods but RPBE and ωB97M-V on a cluster and CCSD(T) on a cluster": {"on_each_member's_sign": {"agree": 3, "disagree": 0}, "on_each_pair's_order": {"agree": 3, "disagree": 0}}, "all methods": {"on_each_member's_sign": {"agree": 3, "disagree": 0}, "on_each_pair's_order": {"agree": 3, "disagree": 0}}, "HSE06-D3(BJ) against r²SCAN+rVV10": {"on_each_member's_sign": {"agree": 3, "disagree": 0}, "on_each_pair's_order": {"agree": 3, "disagree": 0}, "mean_difference": 0.27, "mean_absolute_difference_as_percent_of_the_mean_size": 7.1, "mean_absolute_difference_in_changes_between_members_as_percent_of_their_mean_size": 10.2}, "rev-vdW-DF2 against r²SCAN+rVV10": {"on_each_member's_sign": {"agree": 3, "disagree": 0}, "on_each_pair's_order": {"agree": 3, "disagree": 0}, "mean_difference": -0.243, "mean_absolute_difference_as_percent_of_the_mean_size": 6.4, "mean_absolute_difference_in_changes_between_members_as_percent_of_their_mean_size": 2.0}, "RPBE against r²SCAN+rVV10": {"on_each_member's_sign": {"agree": 3, "disagree": 0}, "on_each_pair's_order": {"agree": 3, "disagree": 0}, "mean_difference": 0.24, "mean_absolute_difference_as_percent_of_the_mean_size": 6.3, "mean_absolute_difference_in_changes_between_members_as_percent_of_their_mean_size": 9.2}, "ωB97M-V on a cluster against r²SCAN+rVV10": {"on_each_member's_sign": {"agree": 3, "disagree": 0}, "on_each_pair's_order": {"agree": 3, "disagree": 0}, "mean_difference": 0.44, "mean_absolute_difference_as_percent_of_the_mean_size": 11.6, "mean_absolute_difference_in_changes_between_members_as_percent_of_their_mean_size": 13.3}}}, {"quantity": "the adsorption energy, in eV", "methods_and_checks": ["Plane-wave PAW DFT on slabs in VASP 6.6.1, with no zero-point terms. A learned potential proposed the structures, r²SCAN+rVV10 converged them, and any other method is a single point on those. Where 17 saddles from the same search were set against experiments, mostly for small molecules on silicon and metals, r²SCAN+rVV10's energy from the gas was off by 0.38 eV on average (70% of their mean size), and too low in 16. Against seven measured activation energies of eliminations from silanes, halodisilanes and germanes in the gas, r²SCAN+rVV10 with zero-point terms was off by 0.18 eV on average (8%), and missed our mark on the changes between like reactions (0.28 eV off, or about 100% of their mean size). On those molecules ωB97M-V (7%) and CCSD(T) (5%) met our marks. The highest step of one atom's removal didn't predict the measured activation energies of eight whole etches of Si and SiO₂, and missed our mark. Three of those, all by halogens or their atoms, had a stage for which no path to a stable product was found, and the other five were off by 0.8 eV on average (about 80%). These checks, and any counts of repeated searches, are from calculations in our DFT code, another code. The quickest 26 of 28 steps that were searched afresh in both codes had the same sort of outcome, though in one a search found only a part of the path. Their r²SCAN+rVV10 barriers and other energies differed by a mean 0.018 eV (under 2%), and by at most 0.05 eV but for two reaction energies (0.13 and 0.28 eV), whose searches probably found different products. The other 2 weren't compared. RPBE has no dispersion term, so can put a state that dispersion binds, as it does a large adsorbed molecule, far too high. The methods' agreement is therefore also counted without it. A value “on a cluster” is a hybrid's on the slab, corrected to the named method on a cluster that is cut from it, and so isn't independent of that hybrid's."], "members": [{"member": "HCl", "note": "Its own record lists a doubt.", "r²SCAN+rVV10": -0.18, "CCSD(T) on a cluster": -0.2, "HSE06-D3(BJ)": -0.22, "rev-vdW-DF2": -0.17, "RPBE": 0.07, "ωB97M-V on a cluster": -0.2}, {"member": "HF", "note": "Its own record lists a doubt.", "r²SCAN+rVV10": -0.21, "CCSD(T) on a cluster": -0.17, "HSE06-D3(BJ)": -0.19, "rev-vdW-DF2": -0.16, "RPBE": 0.02, "ωB97M-V on a cluster": -0.18}, {"member": "H₂O", "note": "Its own record lists a doubt.", "r²SCAN+rVV10": -0.17, "CCSD(T) on a cluster": -0.14, "HSE06-D3(BJ)": -0.16, "rev-vdW-DF2": -0.14, "RPBE": 0.05, "ωB97M-V on a cluster": -0.15}], "agreement": {"margin": 0.03, "all methods but CCSD(T) on a cluster and RPBE and ωB97M-V on a cluster": {"on_each_member's_sign": {"agree": 3, "disagree": 0}, "on_each_pair's_order": {"agree": 0, "disagree": 0, "too_close_to_tell": 3}}, "all methods": {"on_each_member's_sign": {"agree": 0, "disagree": 2, "too_close_to_tell": 1}, "on_each_pair's_order": {"agree": 0, "disagree": 0, "too_close_to_tell": 3}}, "HSE06-D3(BJ) against r²SCAN+rVV10": {"on_each_member's_sign": {"agree": 3, "disagree": 0}, "on_each_pair's_order": {"agree": 0, "disagree": 0, "too_close_to_tell": 3}, "mean_difference": -0.00333, "mean_absolute_difference_as_percent_of_the_mean_size": 12.5, "mean_absolute_difference_in_changes_between_members_as_percent_of_their_mean_size": null}, "rev-vdW-DF2 against r²SCAN+rVV10": {"on_each_member's_sign": {"agree": 3, "disagree": 0}, "on_each_pair's_order": {"agree": 0, "disagree": 0, "too_close_to_tell": 3}, "mean_difference": 0.03, "mean_absolute_difference_as_percent_of_the_mean_size": 16.1, "mean_absolute_difference_in_changes_between_members_as_percent_of_their_mean_size": null}, "CCSD(T) on a cluster against r²SCAN+rVV10": {"on_each_member's_sign": {"agree": 3, "disagree": 0}, "on_each_pair's_order": {"agree": 0, "disagree": 0, "too_close_to_tell": 3}, "mean_difference": 0.0167, "mean_absolute_difference_as_percent_of_the_mean_size": 16.1, "mean_absolute_difference_in_changes_between_members_as_percent_of_their_mean_size": null}, "RPBE against r²SCAN+rVV10": {"on_each_member's_sign": {"agree": 0, "disagree": 2, "too_close_to_tell": 1}, "on_each_pair's_order": {"agree": 0, "disagree": 0, "too_close_to_tell": 3}, "mean_difference": 0.233, "mean_absolute_difference_as_percent_of_the_mean_size": 125.0, "mean_absolute_difference_in_changes_between_members_as_percent_of_their_mean_size": null}, "ωB97M-V on a cluster against r²SCAN+rVV10": {"on_each_member's_sign": {"agree": 3, "disagree": 0}, "on_each_pair's_order": {"agree": 0, "disagree": 0, "too_close_to_tell": 3}, "mean_difference": 0.01, "mean_absolute_difference_as_percent_of_the_mean_size": 12.5, "mean_absolute_difference_in_changes_between_members_as_percent_of_their_mean_size": null}}}, {"quantity": "the reaction energy, in eV", "methods_and_checks": ["Plane-wave PAW DFT on slabs in VASP 6.6.1, with no zero-point terms. A learned potential proposed the structures, r²SCAN+rVV10 converged them, and any other method is a single point on those. Where 17 saddles from the same search were set against experiments, mostly for small molecules on silicon and metals, r²SCAN+rVV10's energy from the gas was off by 0.38 eV on average (70% of their mean size), and too low in 16. Against seven measured activation energies of eliminations from silanes, halodisilanes and germanes in the gas, r²SCAN+rVV10 with zero-point terms was off by 0.18 eV on average (8%), and missed our mark on the changes between like reactions (0.28 eV off, or about 100% of their mean size). On those molecules ωB97M-V (7%) and CCSD(T) (5%) met our marks. The highest step of one atom's removal didn't predict the measured activation energies of eight whole etches of Si and SiO₂, and missed our mark. Three of those, all by halogens or their atoms, had a stage for which no path to a stable product was found, and the other five were off by 0.8 eV on average (about 80%). These checks, and any counts of repeated searches, are from calculations in our DFT code, another code. The quickest 26 of 28 steps that were searched afresh in both codes had the same sort of outcome, though in one a search found only a part of the path. Their r²SCAN+rVV10 barriers and other energies differed by a mean 0.018 eV (under 2%), and by at most 0.05 eV but for two reaction energies (0.13 and 0.28 eV), whose searches probably found different products. The other 2 weren't compared. RPBE has no dispersion term, so can put a state that dispersion binds, as it does a large adsorbed molecule, far too high. The methods' agreement is therefore also counted without it. A value “on a cluster” is a hybrid's on the slab, corrected to the named method on a cluster that is cut from it, and so isn't independent of that hybrid's."], "members": [{"member": "HCl", "note": "Its own record lists a doubt.", "r²SCAN+rVV10": 0.68, "CCSD(T) on a cluster": 0.67, "HSE06-D3(BJ)": 0.7, "rev-vdW-DF2": 0.55, "RPBE": 0.96, "ωB97M-V on a cluster": 0.69}, {"member": "HF", "note": "Its own record lists a doubt.", "r²SCAN+rVV10": 1.38, "CCSD(T) on a cluster": 1.57, "HSE06-D3(BJ)": 1.56, "rev-vdW-DF2": 1.25, "RPBE": 1.43, "ωB97M-V on a cluster": 1.49}, {"member": "H₂O", "note": "Its own record lists a doubt.", "r²SCAN+rVV10": 1.43, "CCSD(T) on a cluster": 1.54, "HSE06-D3(BJ)": 1.55, "rev-vdW-DF2": 1.28, "RPBE": 1.58, "ωB97M-V on a cluster": 1.51}], "agreement": {"margin": 0.03, "all methods but CCSD(T) on a cluster and RPBE and ωB97M-V on a cluster": {"on_each_member's_sign": {"agree": 3, "disagree": 0}, "on_each_pair's_order": {"agree": 2, "disagree": 0, "too_close_to_tell": 1}}, "all methods": {"on_each_member's_sign": {"agree": 3, "disagree": 0}, "on_each_pair's_order": {"agree": 2, "disagree": 0, "too_close_to_tell": 1}}, "HSE06-D3(BJ) against r²SCAN+rVV10": {"on_each_member's_sign": {"agree": 3, "disagree": 0}, "on_each_pair's_order": {"agree": 2, "disagree": 0, "too_close_to_tell": 1}, "mean_difference": 0.107, "mean_absolute_difference_as_percent_of_the_mean_size": 9.2, "mean_absolute_difference_in_changes_between_members_as_percent_of_their_mean_size": 21.3}, "rev-vdW-DF2 against r²SCAN+rVV10": {"on_each_member's_sign": {"agree": 3, "disagree": 0}, "on_each_pair's_order": {"agree": 2, "disagree": 0, "too_close_to_tell": 1}, "mean_difference": -0.137, "mean_absolute_difference_as_percent_of_the_mean_size": 11.7, "mean_absolute_difference_in_changes_between_members_as_percent_of_their_mean_size": 2.7}, "CCSD(T) on a cluster against r²SCAN+rVV10": {"on_each_member's_sign": {"agree": 3, "disagree": 0}, "on_each_pair's_order": {"agree": 2, "disagree": 0, "too_close_to_tell": 1}, "mean_difference": 0.0967, "mean_absolute_difference_as_percent_of_the_mean_size": 8.9, "mean_absolute_difference_in_changes_between_members_as_percent_of_their_mean_size": 26.7}, "RPBE against r²SCAN+rVV10": {"on_each_member's_sign": {"agree": 3, "disagree": 0}, "on_each_pair's_order": {"agree": 3, "disagree": 0}, "mean_difference": 0.16, "mean_absolute_difference_as_percent_of_the_mean_size": 13.8, "mean_absolute_difference_in_changes_between_members_as_percent_of_their_mean_size": 30.7}, "ωB97M-V on a cluster against r²SCAN+rVV10": {"on_each_member's_sign": {"agree": 3, "disagree": 0}, "on_each_pair's_order": {"agree": 2, "disagree": 0, "too_close_to_tell": 1}, "mean_difference": 0.0667, "mean_absolute_difference_as_percent_of_the_mean_size": 5.7, "mean_absolute_difference_in_changes_between_members_as_percent_of_their_mean_size": 13.3}}}]}